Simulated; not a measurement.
{"formula": "ThV2O7·2H2O", "space_group": "P-1", "property": "refractive index and optical absorption", "method": {"name": "r²SCAN by independent particles, moved to HSE06's gap, without excitons, local fields, phonons or spin–orbit coupling", "program": "dft", "known_error": "In our tests on 54 crystals with direct gaps over 1.2 eV, it missed the refractive index measured below the gap by 3% on average, while Abbe numbers were about a quarter too high, and absorption near the edge was often only half the measured."}, "notes": ["The onsets share the error of HSE06's gap. In our tests on 35 oxides of early transition metals to which it gave over 4 eV, HSE06's gap was always wider than the measured one, mostly an edge of absorption, by 1.0 eV on average.", "Coordinates of k are in the reciprocal axes of the conventional cell.", "The remaining notes are on the crystal's structure and ground state.", "In our tests on thirteen oxides of pentavalent V, the gap in r²SCAN was from 13% narrower than the measured one to 30% wider, and more often wider."], "values": {"refractive_index_at_long_wavelengths": 1.93, "electronic_permittivity": 3.71, "refractive_index_at_589_nm": 1.97, "refractive_index_at_589_nm_by_polarisation": {"at 37° from c": 1.92, "at 51° from b": 1.96, "at 15° from a": 2.03}, "birefringence_at_long_wavelengths": 0.103, "birefringence_at_589_nm": 0.108, "abbe_number": 26, "onset_of_direct_absorption_at_1_per_μm_eV": 4.78, "onset_above_band_gap_eV": 0.02, "onset_of_direct_absorption_at_10_per_μm_eV": 5.01, "direct_absorption_at_589_nm_per_μm": 0, "efficiency_of_an_ideal_solar_cell_0.5_μm_thick_by_direct_absorption_percent": 0.0}, "structure": {"cell": {"a": 7.037, "b": 7.413, "c": 7.7, "alpha": 77.89, "beta": 74.78, "gamma": 85.45}, "sites": [["Th", "2i", 0.1451, 0.2551, 0.4153], ["V", "2i", 0.2277, 0.7926, 0.2071], ["V", "2i", 0.2925, 0.8371, 0.756], ["O", "2i", 0.1107, 0.5964, 0.3394], ["O", "2i", 0.1206, 0.9524, 0.3399], ["O", "2i", 0.1561, 0.702, 0.6846], ["O", "2i", 0.1681, 0.8438, 0.9912], ["O", "2i", 0.2013, 0.3169, 0.0656], ["O", "2i", 0.2936, 0.0445, 0.6225], ["O", "2i", 0.3135, 0.3964, 0.5915], ["O", "2i", 0.4664, 0.7733, 0.1785], ["O", "2i", 0.4773, 0.2515, 0.2587], ["H", "2i", 0.0972, 0.2866, 0.0164], ["H", "2i", 0.2694, 0.5141, 0.6314], ["H", "2i", 0.327, 0.284, 0.9854], ["H", "2i", 0.401, 0.3294, 0.6648]], "relaxed_in": "r²SCAN", "starting_structure": "a measured one from the Crystallography Open Database"}, "ground_state": {"method": "r²SCAN", "program": "dft", "energy_above_hull_meV_per_atom": 0, "magnetic_order": "none"}, "notes_on_the_results": {"notes": ["Every transition is moved up by 1.21 eV, which makes the least direct gap 4.78 eV, as in HSE06. The band gap in HSE06 is 4.76 eV, and without phonons nothing is absorbed between the two.", "The transition across r²SCAN's least direct gap, at a point near k = (0.35, 0.11, 0.48), is weak: its Kane energy 2|p|²/m is 0.28 eV, as a mean over polarisations. The first transition at that point whose mean Kane energy is 1 eV or more lies 1.41 eV higher.", "Some polarisation reaches 1 per μm at 4.78 eV, and at 4.93 eV all of them do, a spread of 0.15 eV. The first polarisation lies at 47° from c and the last at 35° from a, 79° apart.", "Up to 12 eV, the mean ε₂, smoothed, has peaks of 4.3 at 6.0 eV and 4.5 at 8.1 eV."]}, "run_times": {"this_property": ["HSE06 single point with band energies (32 atoms, 18 k-points, bands at 9 k-points): 38 s on 16 vCPUs (AMD EPYC).", "r²SCAN single point with independent-particle optics, 2 runs (32 atoms, 48 k-points): 22 s (1 k-point for the optics, 96 empty bands) and 5.1 min (130 empty bands) on 16 vCPUs (AMD EPYC).", "Together these used 98 vCPU-minutes."]}}